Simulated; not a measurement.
{"formula": "Ba2Cu2FeF12", "space_group": "P-1", "property": "infrared spectrum", "method": {"name": "PBEsol+U (U = 7 eV on Cu and 3.5 eV on Fe), from the harmonic vibrations at Γ and the Born charges", "program": "dft", "known_error": "In our tests of r²SCAN on 200 measured infrared and Raman lines of 41 crystals, half of the frequencies were within 1.6% and nine in ten within 7%, soft ones worst, but no intensity was compared with a measurement; none of those tests was on a magnet or was in PBEsol+U."}, "notes": ["By symmetry, the optical modes are 24Ag, seen in Raman spectra alone; and 24Au, seen in infrared spectra alone.", "Only a few kinds of bond are examined in naming a mode's motion, so it may also stretch others.", "The lines are at their harmonic, transverse frequencies. Stability away from Γ wasn't calculated. Intensities are areas, averaged over directions and for a mole of the formula as it's written. A relative one has the largest as 100, and is null where symmetry forbids the line. Only the main shares of the kinetic energy are given.", "The remaining notes are on the crystal's structure and ground state.", "r²SCAN+U can choose the wrong magnetic order, or give one to a crystal that really has none."], "caution": "Some of these results are doubtful; see the notes after them.", "structure": {"cell": {"a": 5.317, "b": 6.872, "c": 7.36, "alpha": 64.7, "beta": 70.19, "gamma": 73.86}, "sites": [["Ba", "2i", 0.2078, 0.295, 0.2664], ["Cu", "2i", 0.4408, 0.7247, 0.3353], ["Fe", "1a", 0, 0, 0], ["F", "2i", 0.0411, 0.7149, 0.0035], ["F", "2i", 0.0953, 0.888, 0.2657], ["F", "2i", 0.2559, 0.4672, 0.5424], ["F", "2i", 0.3275, 0.8448, 0.5395], ["F", "2i", 0.3777, 0.0201, 0.8479], ["F", "2i", 0.4769, 0.3998, 0.8615]], "relaxed_in": "r²SCAN+U (U = 2.5 eV on Fe)", "starting_structure": "a guess, made by putting other elements into another crystal's structure, and relaxing or resizing it with learned potentials"}, "values": {"infrared_active_lines": 24, "strongest_line_cm-1": 414, "its_intensity_km_per_mol": 558, "total_intensity_km_per_mol": 4087, "highest_polar_longitudinal_frequency_cm-1": 682, "lines": [{"frequency_cm-1": 59, "symmetry": "Au", "relative_intensity": 26, "raman_active": false, "kinetic_energy": "Ba 54%, F 31%"}, {"frequency_cm-1": 65, "symmetry": "Ag", "relative_intensity": null, "raman_active": true, "kinetic_energy": "Ba 67%, F 29%"}, {"frequency_cm-1": 77, "symmetry": "Ag", "relative_intensity": null, "raman_active": true, "kinetic_energy": "Ba 85%"}, {"frequency_cm-1": 83, "symmetry": "Ag", "relative_intensity": null, "raman_active": true, "kinetic_energy": "Ba 69%, F 25%"}, {"frequency_cm-1": 87, "symmetry": "Au", "relative_intensity": 30, "raman_active": false, "kinetic_energy": "Ba 49%, F 35%"}, {"frequency_cm-1": 94, "symmetry": "Ag", "relative_intensity": null, "raman_active": true, "kinetic_energy": "F 54%, Ba 38%"}, {"frequency_cm-1": 96, "symmetry": "Au", "relative_intensity": 18, "raman_active": false, "kinetic_energy": "F 50%, Ba 35%"}, {"frequency_cm-1": 116, "symmetry": "Ag", "relative_intensity": null, "raman_active": true, "kinetic_energy": "F 52%, Cu 43%"}, {"frequency_cm-1": 122, "symmetry": "Ag", "relative_intensity": null, "raman_active": true, "kinetic_energy": "F 85%"}, {"frequency_cm-1": 124, "symmetry": "Au", "relative_intensity": 17, "raman_active": false, "kinetic_energy": "F 45%, Cu 29%, Ba 16%"}, {"frequency_cm-1": 130, "symmetry": "Au", "relative_intensity": 10, "raman_active": false, "kinetic_energy": "F 62%"}, {"frequency_cm-1": 134, "symmetry": "Ag", "relative_intensity": null, "raman_active": true, "kinetic_energy": "F 84%"}, {"frequency_cm-1": 141, "symmetry": "Au", "relative_intensity": 2, "raman_active": false, "kinetic_energy": "F 64%, Cu 24%"}, {"frequency_cm-1": 142, "symmetry": "Ag", "relative_intensity": null, "raman_active": true, "kinetic_energy": "F 66%, Cu 27%"}, {"frequency_cm-1": 158, "symmetry": "Au", "relative_intensity": 8, "raman_active": false, "kinetic_energy": "F 76%"}, {"frequency_cm-1": 160, "symmetry": "Ag", "relative_intensity": null, "raman_active": true, "kinetic_energy": "F 56%, Cu 38%"}, {"frequency_cm-1": 163, "symmetry": "Ag", "relative_intensity": null, "raman_active": true, "kinetic_energy": "F 69%, Cu 28%"}, {"frequency_cm-1": 166, "symmetry": "Au", "relative_intensity": 7, "raman_active": false, "kinetic_energy": "F 74%"}, {"frequency_cm-1": 179, "symmetry": "Au", "relative_intensity": 6, "raman_active": false, "kinetic_energy": "F 95%"}, {"frequency_cm-1": 190, "symmetry": "Ag", "relative_intensity": null, "raman_active": true, "kinetic_energy": "F 95%"}, {"frequency_cm-1": 201, "symmetry": "Au", "relative_intensity": 9, "raman_active": false, "kinetic_energy": "F 85%"}, {"frequency_cm-1": 204, "symmetry": "Ag", "relative_intensity": null, "raman_active": true, "kinetic_energy": "F 78%, Cu 21%", "motion": "stretches Cu–F"}, {"frequency_cm-1": 208, "symmetry": "Au", "relative_intensity": 72, "raman_active": false, "kinetic_energy": "F 75%, Cu 17%"}, {"frequency_cm-1": 222, "symmetry": "Au", "relative_intensity": 30, "raman_active": false, "kinetic_energy": "F 86%"}, {"frequency_cm-1": 227, "symmetry": "Au", "relative_intensity": 8, "raman_active": false, "kinetic_energy": "F 96%"}, {"frequency_cm-1": 231, "symmetry": "Ag", "relative_intensity": null, "raman_active": true, "kinetic_energy": "F 92%"}, {"frequency_cm-1": 242, "symmetry": "Ag", "relative_intensity": null, "raman_active": true, "kinetic_energy": "F 96%"}, {"frequency_cm-1": 253, "symmetry": "Au", "relative_intensity": 17, "raman_active": false, "kinetic_energy": "F 87%"}, {"frequency_cm-1": 254, "symmetry": "Ag", "relative_intensity": null, "raman_active": true, "kinetic_energy": "F 87%"}, {"frequency_cm-1": 267, "symmetry": "Ag", "relative_intensity": null, "raman_active": true, "kinetic_energy": "F 88%"}, {"frequency_cm-1": 282, "symmetry": "Au", "relative_intensity": 21, "raman_active": false, "kinetic_energy": "F 91%"}, {"frequency_cm-1": 300, "symmetry": "Ag", "relative_intensity": null, "raman_active": true, "kinetic_energy": "F 93%"}, {"frequency_cm-1": 302, "symmetry": "Au", "relative_intensity": 17, "raman_active": false, "kinetic_energy": "F 79%, Fe 19%"}, {"frequency_cm-1": 308, "symmetry": "Au", "relative_intensity": 3, "raman_active": false, "kinetic_energy": "F 69%, Fe 29%"}, {"frequency_cm-1": 313, "symmetry": "Ag", "relative_intensity": null, "raman_active": true, "kinetic_energy": "F 100%"}, {"frequency_cm-1": 324, "symmetry": "Au", "relative_intensity": 11, "raman_active": false, "kinetic_energy": "F 81%, Fe 18%"}, {"frequency_cm-1": 353, "symmetry": "Ag", "relative_intensity": null, "raman_active": true, "kinetic_energy": "F 96%"}, {"frequency_cm-1": 360, "symmetry": "Au", "relative_intensity": 24, "raman_active": false, "kinetic_energy": "F 67%, Fe 18%"}, {"frequency_cm-1": 409, "symmetry": "Ag", "relative_intensity": null, "raman_active": true, "kinetic_energy": "F 94%"}, {"frequency_cm-1": 414, "symmetry": "Au", "relative_intensity": 100, "raman_active": false, "kinetic_energy": "F 81%, Cu 18%", "motion": "stretches Cu–F"}, {"frequency_cm-1": 444, "symmetry": "Ag", "relative_intensity": null, "raman_active": true, "kinetic_energy": "F 87%", "motion": "stretches Cu–F"}, {"frequency_cm-1": 469, "symmetry": "Au", "relative_intensity": 36, "raman_active": false, "kinetic_energy": "F 90%", "motion": "stretches Cu–F and Fe–F"}, {"frequency_cm-1": 476, "symmetry": "Ag", "relative_intensity": null, "raman_active": true, "kinetic_energy": "F 93%", "motion": "stretches Cu–F"}, {"frequency_cm-1": 478, "symmetry": "Au", "relative_intensity": 96, "raman_active": false, "kinetic_energy": "F 65%, Cu 35%", "motion": "stretches Cu–F"}, {"frequency_cm-1": 497, "symmetry": "Ag", "relative_intensity": null, "raman_active": true, "kinetic_energy": "F 74%, Cu 26%", "motion": "stretches Cu–F"}, {"frequency_cm-1": 552, "symmetry": "Ag", "relative_intensity": null, "raman_active": true, "kinetic_energy": "F 99%", "motion": "stretches Fe–F"}, {"frequency_cm-1": 612, "symmetry": "Au", "relative_intensity": 93, "raman_active": false, "kinetic_energy": "F 61%, Fe 39%", "motion": "stretches Fe–F"}, {"frequency_cm-1": 658, "symmetry": "Au", "relative_intensity": 70, "raman_active": false, "kinetic_energy": "F 58%, Fe 42%", "motion": "stretches Fe–F"}]}, "ground_state": {"method": "r²SCAN+U", "program": "dft", "energy_above_hull_meV_per_atom": 0, "magnetic_order": "antiferromagnetic", "kind_of_order_is_decided_in_this_method": false}, "notes_on_the_results": {"notes": ["For one entry of the Born tensor of the site Fe, PBEsol+U, on its own structure, gives 3.43 e and HSE06 gives 9.01 e. So large a difference is rare in our runs, and either calculation's Born charges may be far off, as may any figure that rests on them.", "In r²SCAN+U the gap is under 0.3 eV, so the crystal was relaxed again in PBEsol+U, with a U of 7 eV on Cu and 3.5 eV on Fe. These results are for that crystal, and the structure that is given is the one from which it began. The new cell is 1.0% larger, and its gap on the k-mesh is 0.89 eV.", "The second strongest line, at 478 cm⁻¹, is 96% as strong as the strongest, so a small error could make them change places.", "The Born charges, as means over directions and each element's atoms, are 2.83 for Ba, 2.09 for Cu, 3.45 for Fe and −1.11 for F. A line's dipole needn't follow from the mean Born charges, since their principal values run from −2.04 to −0.36 for F.", "The remaining notes are on the crystal's structure and ground state.", "The magnetic order is undecided, since the lowest states are too close to rank with confidence.", "The crystal has moments on Cu, which has no U, and in our tests on such compounds so narrow a gap in r²SCAN+U was typically a seventh of HSE06's."]}, "run_times": {"this_property": ["PBEsol+U single point, 4 runs (34 atoms, spin-polarised): from 17 s (24 k-points) to 4.6 min (96 k-points) on 16 vCPUs (Intel Xeon), summing to 6.8 min.", "PBEsol+U search for the lowest filling of the orbitals (34 atoms, 6 k-points, spin-polarised, light settings): 7.1 min on 4 vCPUs (Intel Xeon).", "PBEsol+U relaxation (34 atoms, 100 k-points, spin-polarised, 14 steps): 6.6 min on 16 vCPUs (Intel Xeon).", "PBEsol+U single point with band energies, 2 runs (34 atoms, 84 k-points, spin-polarised): 61 s (bands at 152 k-points) and 66 s (bands at 30 k-points) on 16 vCPUs.", "PBEsol+U DFPT Γ-point phonons, permittivity and Born charges with their ground state (34 atoms, 48 k-points, further k-points of its own for the field's response, spin-polarised): 9.7 min on 16 vCPUs (Intel Xeon).", "Together these used 7.2 vCPU-hours."]}}